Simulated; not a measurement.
{"formula": "SnV2O6", "space_group": "C2/m", "property": "orbital make-up of the electronic states", "method": {"name": "r²SCAN, with Löwdin's projections of the states", "program": "our DFT code", "known_error": "In our tests on 61 crystals, our DFT code and VASP agreed within 0.05 eV on a centre and 1 point on a share nine times in ten, but another choice of orbitals often changes a share by 10 to 60% of itself, and typically moves a centre by 0.1 eV, or by 0.3 for an early metal's d and 0.7 for a metal's p."}, "notes": ["Our DFT code projects the states on free atoms' orbitals, made orthogonal by Löwdin's method, and our own script averages over energy, so counts and shares are approximate.", "A shell's centre is the mean energy of the middle 80% of its filled states, over all its element's atoms, and its marks are the means around their 10% and 90% points. Its count includes its share of the bonds, so a formally empty shell has one too.", "What a shell has below the lowest energy that is counted, as in the 2s bands of N, O and F, is left out, so its count can be short.", "Energies are from the Fermi level, and states are counted down to −12 eV, or −17 for Sn 5s. A shell may have gaps between its marks, so its centre is a mean and needn't be a level. Weight in a distant band can pull a mark far out, and the centre too.", "Densities of states are of both spins, and are converged to about 5%, except beside narrow peaks and in dips. Those at the Fermi level are averaged over about 0.1 eV, so beside a steep edge they take in its tail.", "The rest of the states lies in shells that aren't named, such as most elements' outer s, or in no orbital, as between the atoms. Most metals' empty p shells aren't projected on, so their neighbours' counts and shares take in part of that weight.", "These states are calculated without spin–orbit coupling, which would split Sn 5p.", "The remaining notes are on the crystal's structure and ground state.", "Without a U, r²SCAN can turn an insulating oxide or halide with moments into a metal.", "r²SCAN can give a metal moments that are too large, or that the real one lacks, and can choose the wrong order."], "caution": "The crystal's structure or ground state is in some doubt; see the notes after the results.", "structure": {"cell": {"a": 9.637, "b": 3.471, "c": 6.721, "beta": 116.88}, "sites": [["Sn", "2a", 0, 0, 0], ["V", "4i", 0.1663, 0, 0.6128], ["O", "4i", 0.0211, 0, 0.7076], ["O", "4i", 0.3024, 0, 0.4269], ["O", "4i", 0.3529, 0, 0.8893]], "relaxed_in": "r²SCAN", "starting_structure": "a calculated one from the Alexandria database"}, "values": {"filled_shells": {"Sn 5s": {"electrons_per_atom": 0.7, "centre_eV": -8.53, "lower_mark_eV": -9.4, "upper_mark_eV": -3.9}, "Sn 5p": {"electrons_per_atom": 0.9, "centre_eV": -6.2, "lower_mark_eV": -7.4, "upper_mark_eV": -3.8}, "V 3d": {"electrons_per_atom": 3.0, "centre_eV": -4.5, "lower_mark_eV": -7.4, "upper_mark_eV": -0.4}, "O 2p": {"electrons_per_atom": 4.9, "centre_eV": -4.94, "lower_mark_eV": -7.4, "upper_mark_eV": -3.1}}, "states_at_the_fermi_level_per_eV_per_atom": 0.19, "mean_states_per_eV_per_atom_in_ranges_from_the_fermi_level": {"−1.5 to 0 eV": 0.15, "−0.3 to 0 eV": 0.16, "0 to 0.3 eV": 0.31, "0 to 1.5 eV": 0.46}, "shares_at_the_fermi_level_percent": {"V 3d": 74, "O 2p": 21, "Sn 5s": 2, "Sn 5p": 1, "the rest": 2}, "states_at_the_fermi_level_per_eV_per_atom_of_its_element": {"Sn 5s": 0.035, "Sn 5p": 0.018, "V 3d": 0.61, "O 2p": 0.058}}, "ground_state": {"method": "r²SCAN", "program": "our DFT code", "energy_above_hull_meV_per_atom": 88, "magnetic_order": "ferromagnetic", "kind_of_order_is_decided_in_this_method": false}, "notes_on_the_results": {"notes": ["Within 1.5 eV of the Fermi level the density of states, per eV and atom and averaged over about 0.1 eV, is highest (0.74) at +1.45 eV. Unaveraged, it is under 0.002, as in a gap or a very light band, from about −2.68 to −0.98 eV.", "The remaining notes are on the crystal's structure and ground state.", "The magnetic order is undecided, since the lowest states are too close to rank with confidence."]}, "run_times": {"this_property": ["Our DFT code, r²SCAN single point with density of states (9 atoms, 12×12×12 k-mesh, 21×21×21 k-mesh for the density of states, spin-polarised): 2.2 min on 16 vCPUs (AMD EPYC)."]}}